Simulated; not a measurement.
{"formula": "Ba2InF7", "space_group": "P2_1/c", "property": "dielectric response", "method": {"name": "r²SCAN perturbation theory, at 0 K", "program": "dft", "known_error": "In our tests against measurements, in r²SCAN, electronic permittivities of main-group and closed-shell compounds were typically 4% too high (65 crystals), and static ones under 20 were 4% off (85, mostly measured at room temperature)."}, "notes": ["The indices and the reflectance, at normal incidence, hold well below the gap and above the vibrations, and the polarisability is by Clausius and Mossotti's relation. A single permittivity is a mean over directions, and the single index and the reflectance follow from the mean electronic permittivity. The principal indices are listed lowest first, and the birefringence is their spread.", "Tensors have x along a and y in the plane of a and b, and a Born tensor is that of the atom at its site's listed position, with a row for each direction of the field. An element's sites are numbered in the structure's order.", "The listed frequencies are harmonic, at Γ and transverse, with each degenerate set given once. Stability away from Γ wasn't calculated.", "The remaining notes are on the crystal's structure and ground state.", "The gap of a halide in r²SCAN is typically 25 to 35% too narrow, by our tests."], "structure": {"cell": {"a": 5.736, "b": 12.905, "c": 8.69, "beta": 90.37}, "sites": [["Ba", "4e", 0.239, 0.2188, 0.4478], ["Ba", "4e", 0.241, 0.5614, 0.322], ["In", "4e", 0.2777, 0.6245, 0.7838], ["F", "4e", 0.0228, 0.6055, 0.5981], ["F", "4e", 0.0241, 0.7511, 0.8025], ["F", "4e", 0.1973, 0.6329, 0.02], ["F", "4e", 0.2132, 0.0376, 0.2796], ["F", "4e", 0.3931, 0.0737, 0.6279], ["F", "4e", 0.4837, 0.7357, 0.2971], ["F", "4e", 0.4861, 0.6067, 0.5797]], "relaxed_in": "r²SCAN", "starting_structure": "a calculated one from the Open Quantum Materials Database"}, "values": {"static_permittivity": 8.27, "electronic_permittivity": 2.39, "ionic_permittivity": 5.88, "refractive_index": 1.55, "principal_refractive_indices": [1.541, 1.548, 1.55], "birefringence": 0.009, "reflectance_below_the_gap": 0.046, "electronic_polarisability_Å3_per_formula_unit": 12.2, "static_permittivity_tensor": [[9.02, 0, -0.2], [0, 8.09, 0], [-0.2, 0, 7.7]], "electronic_permittivity_tensor": [[2.38, 0, 0.01], [0, 2.4, 0], [0.01, 0, 2.4]], "born_charges_e": [{"site": "Ba1", "mean": 2.66, "tensor": [[2.67, -0.04, 0.06], [-0.01, 2.54, -0.14], [0.03, -0.21, 2.77]]}, {"site": "Ba2", "mean": 2.66, "tensor": [[2.49, -0.03, -0.02], [-0.01, 2.85, 0.11], [0.02, 0.04, 2.64]]}, {"site": "In", "mean": 3.2, "tensor": [[3.24, -0.05, 0.06], [-0.06, 3.2, 0.15], [0.04, 0.07, 3.15]]}, {"site": "F1", "mean": -1.22, "tensor": [[-1.23, -0.02, -0.12], [-0.01, -1.18, 0], [-0.11, 0.01, -1.27]]}, {"site": "F2", "mean": -1.25, "tensor": [[-1.26, 0.12, 0.01], [0.12, -1.29, 0.03], [0, 0.06, -1.21]]}, {"site": "F3", "mean": -1.18, "tensor": [[-1.13, 0.11, 0.15], [0.12, -0.84, 0.06], [0.14, 0.04, -1.58]]}, {"site": "F4", "mean": -1.2, "tensor": [[-1.16, 0.15, -0.08], [0.12, -1.56, -0.13], [-0.09, -0.16, -0.87]]}, {"site": "F5", "mean": -1.21, "tensor": [[-1.26, -0.12, -0.15], [-0.13, -1.23, 0.36], [-0.14, 0.34, -1.15]]}, {"site": "F6", "mean": -1.24, "tensor": [[-1.21, 0.03, 0.05], [0.05, -1.38, -0.02], [0.06, -0.02, -1.13]]}, {"site": "F7", "mean": -1.21, "tensor": [[-1.17, -0.04, 0.04], [-0.04, -1.12, -0.03], [0.05, -0.01, -1.35]]}], "infrared_active_frequencies_cm-1": [56, 62, 81, 85, 87, 94, 98, 99, 101, 114, 115, 125, 127, 128, 133, 141, 144, 150, 151, 159, 162, 165, 171, 179, 180, 181, 188, 212, 217, 221, 227, 235, 237, 238, 248, 262, 270, 274, 284, 294, 294, 303, 310, 315, 325, 337, 344, 349, 357, 367, 372, 382, 391, 402, 430, 450, 451], "permittivity_that_each_adds": [0.08, 0.0, 0.07, 0.09, 0.17, 0.12, 0.44, 0.17, 0.09, 0.23, 0.09, 0.54, 0.02, 0.11, 0.07, 0.21, 0.26, 0.06, 0.2, 0.01, 0.09, 0.03, 0.01, 0.04, 0.03, 0.0, 0.07, 0.11, 0.12, 0.08, 0.2, 0.45, 0.07, 0.68, 0.07, 0.08, 0.11, 0.07, 0.08, 0.01, 0.03, 0.0, 0.02, 0.01, 0.0, 0.0, 0.02, 0.02, 0.09, 0.03, 0.06, 0.01, 0.1, 0.02, 0.01, 0.0, 0.0], "other_optical_frequencies_cm-1": [53, 62, 66, 71, 72, 80, 83, 86, 89, 93, 95, 100, 105, 108, 117, 121, 131, 141, 141, 143, 155, 157, 167, 174, 175, 180, 184, 185, 190, 191, 222, 226, 229, 239, 241, 244, 252, 258, 262, 280, 288, 291, 291, 302, 303, 306, 313, 321, 325, 339, 351, 361, 367, 375, 381, 393, 394, 410, 450, 450], "highest_polar_longitudinal_frequency_cm-1": 457}, "ground_state": {"method": "r²SCAN", "program": "dft", "energy_above_hull_meV_per_atom": 4, "magnetic_order": "none"}, "notes_on_the_results": {"notes": ["Of the 5.88 that the ions add to the mean permittivity, 0.68 comes from the vibration at 238 cm⁻¹ (kinetic energy 70% F and 28% In) and 0.54 from that at 125 cm⁻¹ (41% F, 31% Ba and 28% In). The lowest vibration that adds 0.1 or more is at 87 cm⁻¹ (56% Ba and 40% F), and adds 0.17. The polar vibrations' mean frequency, weighted by what each adds and taken over inverse squares, is 142 cm⁻¹. That leaves out those under 81 cm⁻¹, which together add only 0.08.", "The lowest optical vibration's kinetic energy is 61% Ba, 20% F and 19% In, and the highest one's 97% F.", "The structure's symmetry forbids piezoelectricity."]}, "run_times": {"this_property": ["r²SCAN DFPT Γ-point phonons, permittivity and Born charges with their ground state (40 atoms, 16 k-points, further k-points of its own for the field's response): 3.6 min on 16 vCPUs (Intel Xeon)."]}}